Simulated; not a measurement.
{"formula": "C4H4N4O2Zn", "space_group": "P2_1/c", "property": "band gap under pressure", "method": {"name": "r²SCAN+rVV10, from cells of slightly less and more volume with the shape and atoms relaxed, at 0 K", "program": "dft", "known_error": "In our tests of r²SCAN on nine mostly stiff crystals without moments, the gap's dE/d ln V was on average 1.0 eV from the measured one and its dE/dP 7 meV per GPa, though a soft crystal's error per GPa can be many times that."}, "notes": ["The remaining notes are on the crystal's structure and ground state.", "The gap in r²SCAN+rVV10 is typically 20 to 30% too narrow, by our tests."], "caution": "The crystal's structure or ground state is in some doubt; see the notes after the results.", "structure": {"cell": {"a": 6.6, "b": 10.367, "c": 8.742, "beta": 100.56}, "sites": [["Zn", "4e", 0.2321, 0.2462, 0.2786], ["C", "4e", 0.0238, 0.5153, 0.7754], ["C", "4e", 0.1745, 0.5742, 0.9024], ["C", "4e", 0.3583, 0.6276, 0.8385], ["C", "4e", 0.4756, 0.1804, 0.5371], ["O", "4e", 0.3114, 0.2259, 0.5716], ["O", "4e", 0.4945, 0.1747, 0.3959], ["N", "4e", 0.0287, 0.1048, 0.2223], ["N", "4e", 0.132, 0.0779, 0.812], ["N", "4e", 0.1283, 0.6145, 0.4015], ["N", "4e", 0.224, 0.506, 0.4217], ["H", "4e", 0.1022, 0.6527, 0.956], ["H", "4e", 0.2252, 0.5027, 0.9926], ["H", "4e", 0.3103, 0.7039, 0.7534], ["H", "4e", 0.428, 0.5527, 0.7762]], "relaxed_in": "r²SCAN+rVV10", "starting_structure": "a measured one from the Crystallography Open Database"}, "values": {"gap_slope_with_pressure_meV_per_GPa": -189, "gap_slope_with_log_volume_eV": 3.22, "least_direct_gap_slope_with_log_volume_eV": 3.22, "hydrostatic_bulk_modulus_GPa": 17.1}, "ground_state": {"method": "r²SCAN+rVV10", "program": "dft", "energy_above_hull_meV_per_atom": 202, "band_gap_eV": 5.26, "magnetic_order": "none"}, "notes_on_the_results": {"notes": ["With 2% less and more volume (steps of 0.02 in ln V), and the shape and atoms relaxed, the pressure changes by +0.37 and −0.32 GPa, which is a bulk modulus of 17.1 GPa. Each 1% of volume changes a by 0.52%, b by 0.03% and c by 0.50%, and the angles too.", "The r²SCAN+rVV10 gap changes by −66 meV when squeezed and by +63 meV when stretched, so dE/d ln V is 3.22 eV and dE/dP is −188.6 meV per GPa.", "The least direct gap changes by −67 meV when squeezed and by +62 meV when stretched, so its dE/d ln V is 3.22 eV and its dE/dP is −188.6 meV per GPa.", "The remaining notes are on the crystal's structure and ground state.", "Its volume ends 5% smaller than in the measured structure from which it began."]}, "run_times": {"this_property": ["r²SCAN+rVV10 relaxation in a fixed cell, 9 runs (60 atoms, 72 k-points): from 33 s (4 steps) to 78 s (8 steps) on 16 vCPUs (AMD EPYC), summing to 7.4 min.", "r²SCAN+rVV10 single point with band energies, 3 runs (60 atoms, 20 k-points, bands at 42 k-points): 20 to 25 s each on 16 vCPUs (AMD EPYC), summing to 67 s.", "Together these used 2.3 vCPU-hours."]}}